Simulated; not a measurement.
{"formula": "Cu2ZnSnSe4", "space_group": "I-42m", "property": "relaxed structure and ground state", "method": {"name": "r²SCAN", "program": "VASP 6.6.1", "in_general": "The crystal is relaxed with density functional theory in VASP, a plane-wave PAW code, using r²SCAN, a meta-GGA functional, with spin. DFT starts from a learned potential's guess (PET-MAD or PET-OMat) where that lies near the starting structure, and from the starting structure too where the guess goes far. A few collinear magnetic orders are tried wherever a moment survives, and the relaxation keeps the starting symmetry unless such an order lowers it. All this is at 0 K, for perfectly ordered crystals, without zero-point energy, spin–orbit coupling, a Hubbard U or long-range dispersion forces. VASP gives the energies, forces and stresses, and our own optimiser moves the atoms and the cell, with the stress corrected for the finite cutoff."}, "structure": {"cell": {"a": 5.69, "c": 11.411}, "sites": [["Cu", "4d", 0, 0.5, 0.25], ["Zn", "2a", 0, 0, 0], ["Sn", "2b", 0, 0, 0.5], ["Se", "8i", 0.2411, 0.2411, 0.1344]], "relaxed_in": "r²SCAN", "starting_structure": "a calculated one from the Materials Project", "before_relaxation": {"space_group": "I-42m", "cell": {"a": 5.758, "c": 11.521}, "sites": [["Cu", "4d", 0, 0.5, 0.25], ["Zn", "2a", 0, 0, 0], ["Sn", "2b", 0, 0, 0.5], ["Se", "8i", 0.2409, 0.2409, 0.1352]]}}, "values": {"volume_Å3_per_atom": 23.09, "density_g_per_cm3": 5.64, "formation_energy_eV_per_atom": -0.474, "cohesive_energy_eV_per_atom": 3.3, "band_gap_eV": 0.0, "magnetic_order": "none"}, "notes_on_the_results": {"notes": ["Relaxed Cu₂ZnSnSe₄: space group I-42m, 8 atoms in the primitive cell, 23.09 Å³ per atom, 5.64 g/cm³", "Neighbours: Cu has 4 Se at 2.41 Å [CuSe₄ tetrahedron, angles 107 to 114°]. Zn has 4 Se at 2.47 Å [ZnSe₄ tetrahedron, angles 103 to 113°]. Sn has 4 Se at 2.59 Å [SnSe₄ tetrahedron]. Se has 2 Cu at 2.41 Å, 1 Zn at 2.47 Å and 1 Sn at 2.59 Å.", "Formation energy: −0.474 eV per atom, from fcc Cu (space group Fm-3m), hcp Zn (space group P6_3/mmc), grey Sn (space group Fd-3m) and trigonal Se (space group P3_121).", "Magnetism: no moments. No lower state came from starting with parallel spins.", "Band gap (r²SCAN): none, or under 0.05 eV, as the valence and conduction bands touch or nearly do. The density of states at the Fermi level, averaged over about 0.1 eV, is under 0.02 per eV per atom."], "on_the_method": {"caveats": ["This is the stannite ordering. Neutron studies find the kesterite ordering, with Cu and Zn partly mixed."]}}, "run_times": {"this_calculation": ["VASP, r²SCAN single point, 4 runs (8 atoms): from 1.8 min (147 k-points, light settings) to 4.0 min (147 k-points, spin-polarised, light settings) on 4 vCPUs (AMD EPYC), summing to 12 min.", "The learned potential PET-OMat, finite-difference Hessian to precondition DFT's relaxation (8 atoms): 10 s on 4 vCPUs (AMD EPYC).", "VASP, r²SCAN relaxation (8 atoms, 147 k-points, 3 steps): 3.4 min on 16 vCPUs (AMD EPYC).", "VASP, r²SCAN single point with band energies (8 atoms, 245 k-points, bands at 243 k-points): 6.3 min on 16 vCPUs (AMD EPYC).", "Together these used 3.4 vCPU-hours."]}}